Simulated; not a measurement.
{"formula": "Ce3Al", "space_group": "P2_1/m", "property": "a calculation that gave no result", "of": {"calculation": "magnetocrystalline anisotropy", "settings": {"functional": "r2SCAN", "self-consistent": false}}, "method": {"name": "magnetocrystalline anisotropy, for the crystal as relaxed in r²SCAN", "program": "dft"}, "notes": ["The remaining notes are on the crystal's structure and ground state.", "A real form can lie above another if it is made at high pressure or temperature. DFT can also misrank two forms, as r²SCAN puts rutile above anatase, and hcp Co above bcc.", "r²SCAN leaves the 4f electron of trivalent Ce at the Fermi level, which can make an insulator a metal. A partly filled 4f shell has several states in r²SCAN, and a calculation can end in one that is up to 0.1 eV per atom above the lowest.", "r²SCAN can give a metal moments that are too large, or that the real one lacks, and can choose the wrong order."], "caution": "The crystal's structure or ground state is in some doubt; see the notes after the results.", "structure": {"cell": {"a": 6.755, "b": 5.264, "c": 11.866, "beta": 88.92}, "sites": [["Ce", "2e", -0.013, 0.25, 0.1747], ["Ce", "2e", 0.2429, 0.25, 0.8952], ["Ce", "2e", 0.2274, 0.25, 0.4236], ["Ce", "2e", 0.4977, 0.25, 0.7044], ["Ce", "2e", 0.7246, 0.25, 0.8962], ["Ce", "2e", 0.7748, 0.25, 0.4274], ["Al", "2e", -0.0047, 0.25, 0.6673], ["Al", "2e", 0.501, 0.25, 0.1561]], "relaxed_in": "r²SCAN", "starting_structure": "a measured one from the Crystallography Open Database"}, "ground_state": {"method": "r²SCAN", "program": "dft", "energy_above_hull_meV_per_atom": 11, "magnetic_order": "ferromagnetic", "kind_of_order_is_decided_in_this_method": false}, "notes_on_the_results": {"notes": ["The anisotropy is not settled, since the spins' response to spin–orbit coupling could not be solved.", "The remaining notes are on the crystal's structure and ground state.", "The crystal's relaxation moved far from the starting structure.", "Its volume ends 7% smaller than in the measured structure from which it began, which is beyond the usual error.", "The crystal lies 11 meV per atom above another structure of this formula, one from the Materials Project in space group Pm-3m.", "The magnetic order is undecided, since the lowest states are too close to rank with confidence."]}, "run_times": {"this_calculation": ["r²SCAN single point with force-theorem magnetic anisotropy, stopped by an error (16 atoms, 96 k-points, spin-polarised): 4.0 min on 16 vCPUs (AMD EPYC)."]}}